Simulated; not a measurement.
{"formula": "Nb2O5", "space_group": "C2/m", "property": "Seebeck coefficient against doping and temperature", "of": {"carriers": "holes"}, "method": {"name": "Boltzmann equation at a constant relaxation time, on r²SCAN's bands with spin–orbit coupling", "program": "The DFT code and BoltzTraP2 26.3.1", "known_error": "In our only tests with gaps over 1 eV in r²SCAN, on three oxides and TiCoSb, whose gaps reach 2.2 eV, it fell short of all 14 measured coefficients, typically by a third. Our checks add no k-points between the lines that a note describes, so a value can occasionally be off by several times what they show, above all where many bands cross near an edge, as in a supercell."}, "notes": ["Each mass is that of one parabolic band with as many holes and the same conductivity or Seebeck coefficient.", "While one sign of carrier conducts, the coefficient depends on how the relaxation time changes with energy, and not on its length. The second set of values has scattering in proportion to the density of states, which in doped crystals missed measurements by more, nearly always falling short, and sometimes had the wrong sign.", "Doping only moves the Fermi level in the static crystal's bands, which is crude at 10²¹ per cm³. Phonon drag and polarons are left out, and whether the crystal can be so doped or so heated isn't calculated.", "The remaining notes are on the crystal's structure and ground state.", "The gap in r²SCAN is typically 20 to 30% too narrow, by our tests."], "caution": "Some of these results are doubtful; see the notes after them.", "structure": {"cell": {"a": 28.752, "b": 3.8, "c": 17.712, "beta": 125.08}, "sites": [["Nb", "4i", 0.0203, 0, 0.3707], ["Nb", "4i", 0.0613, 0, 0.1015], ["Nb", "4i", 0.0751, 0, 0.9024], ["Nb", "4i", 0.1122, 0, 0.6332], ["Nb", "4i", 0.1548, 0, 0.3714], ["Nb", "4i", 0.2079, 0, 0.9021], ["Nb", "4i", 0.2476, 0, 0.6325], ["Nb", "4i", 0.3417, 0, 0.8994], ["O", "4i", 0.015, 0, 0.9403], ["O", "4i", 0.0246, 0, 0.7828], ["O", "4i", 0.0522, 0, 0.6481], ["O", "4i", 0.0652, 0, 0.5004], ["O", "4i", 0.0919, 0, 0.3687], ["O", "4i", 0.102, 0, 0.2238], ["O", "4i", 0.1298, 0, 0.0742], ["O", "4i", 0.1447, 0, 0.9132], ["O", "4i", 0.1689, 0, 0.7802], ["O", "4i", 0.1875, 0, 0.6371], ["O", "4i", 0.2082, 0, 0.5012], ["O", "4i", 0.23, 0, 0.3581], ["O", "4i", 0.2734, 0, 0.0615], ["O", "4i", 0.2855, 0, 0.9148], ["O", "4i", 0.3041, 0, 0.7764], ["O", "4i", 0.3311, 0, 0.6404], ["O", "4i", 0.3764, 0, 0.3557], ["O", "4i", 0.4114, 0, 0.0551], ["O", "4i", 0.4255, 0, 0.9113], ["O", "4i", 0.4808, 0, 0.6472]], "relaxed_in": "r²SCAN", "starting_structure": "a calculated one from the Materials Project"}, "values": {"net_doping_per_cm3": [1e+18, 1e+19, 1e+20, 1e+21], "seebeck_coefficient_microvolt_per_K": {"300 K": [725, 526, 326, 115], "600 K": [763, 565, 365, 160], "900 K": [791, 592, 394, 192]}, "seebeck_coefficient_with_scattering_by_density_of_states_microvolt_per_K": {"300 K": [777, 579, 379, 158], "600 K": [784, 586, 385, 164], "900 K": [786, 588, 388, 175]}, "seebeck_coefficient_by_axis_microvolt_per_K": {"best conducting": {"300 K": [725, 527, 327, 116], "600 K": [764, 565, 366, 160], "900 K": [790, 592, 393, 191]}, "second": {"300 K": [699, 500, 300, 83], "600 K": [725, 527, 327, 119], "900 K": [790, 592, 394, 216]}, "third": {"300 K": [null, null, null, null], "600 K": [null, null, null, null], "900 K": [null, null, null, null]}}, "conductivity_over_relaxation_time_1e18_per_ohm_m_s": {"300 K": [0.0025, 0.025, 0.25, 2.7], "600 K": [0.0027, 0.027, 0.27, 2.9], "900 K": [0.0028, 0.028, 0.28, 2.9]}, "conductivity_over_relaxation_time_by_axis_1e18_per_ohm_m_s": {"best conducting": {"300 K": [0.0073, 0.073, 0.73, 7.9], "600 K": [0.0081, 0.081, 0.81, 8.6], "900 K": [0.0084, 0.084, 0.84, 8.7]}, "second": {"300 K": [0.00013, 0.0013, 0.013, 0.12], "600 K": [0.00011, 0.0011, 0.011, 0.1], "900 K": [0.00011, 0.0011, 0.01, 0.098]}, "third": {"300 K": [null, null, null, null], "600 K": [null, null, null, null], "900 K": [null, null, null, null]}}, "fermi_level_below_the_valence_band_top_eV": {"300 K": [-0.17, -0.11, -0.05, 0.04], "600 K": [-0.37, -0.25, -0.12, 0.03], "900 K": [-0.57, -0.39, -0.21, 0.0]}, "conductivity_mass_in_electron_masses": {"300 K": [11, 11, 11, 11], "600 K": [10, 10, 10, 9.7], "900 K": [9.9, 9.9, 9.9, 9.6]}, "seebeck_mass_in_electron_masses": {"300 K": [6.0, 6.0, 5.8, 4.3], "600 K": [4.0, 4.0, 4.0, 3.4], "900 K": [3.3, 3.3, 3.3, 3.0]}, "highest_power_factor_over_relaxation_time_1e10_W_per_m_K2_s": {"300 K": 4.2, "600 K": 7.5, "900 K": 11}, "doping_at_that_power_factor_per_cm3": {"300 K": 5e+20, "600 K": 9e+20, "900 K": 1e+21}, "seebeck_coefficient_at_that_power_factor_microvolt_per_K": {"300 K": 178, "600 K": 174, "900 K": 192}, "gap_of_these_bands_eV": 2.14}, "ground_state": {"method": "r²SCAN", "program": "dft", "energy_above_hull_meV_per_atom": 0, "magnetic_order": "none"}, "notes_on_the_results": {"notes": ["The holes are so heavy that they may hop rather than move in bands, which the calculation assumes.", "The bands have a gap of 2.14 eV, against a gap of 2.14 eV without spin–orbit coupling.", "The sums count the calculated bands' states within 1.2 eV of the band edges, with BoltzTraP2's limit on the Fermi function's argument (fd._FD_XMAX) set to 60. For the second set, our script finds the mean squared velocity at each energy in bins of 0.005 meV, on up to eight randomly shifted k-meshes.", "BoltzTraP2 interpolated the bands from 286 k-points that symmetry leaves distinct, and misses further points near the edges by about 1 meV. The crystal's lattice planes lie up to 14.5 Å apart, so each k-point near a band edge was put on a line of 16 across the zone, at right angles to those planes. As a check, the sums were repeated with lines of half as many, and with a Fourier series that is smoother from one line to the next, each time with other random shifts. That changes the given tables of Seebeck coefficients and conductivities by 5% or less, with a coefficient's size taken as at least 86 μV/K and at most 500. Any that it changes by over 5%, or doesn't give, is null, as is an axis's coefficient wherever its conductivity is. So is any mass or power factor that rests on one, or itself changes by over 10%, or whose best doping isn't settled.", "The values without an axis are for grains of all orientations side by side. In so low a symmetry the axes are the conductivity's principal ones, which are found anew at each doping and temperature. It can conduct under 5% as well along the second and along the third as it does at best, so the coefficient there is of little use.", "The highest power factor is sought among the dopings of 10¹⁷ to 10²¹ per cm³ that give the coefficient the carriers' own sign, and leave the Fermi level within 0.5 eV of the gap. At 900 K it is still rising at one of those limits."]}, "run_times": {"this_property": ["r²SCAN+SOC single point with band energies, 2 runs (56 atoms, 20 k-points): 92 s (bands at 28 k-points) and 3.5 min (bands at 68 k-points) on 16 vCPUs (AMD EPYC).", "r²SCAN+SOC single point with band energies, 3 runs (56 atoms, 20 k-points): from 4.0 min to 5.5 min (both of those: bands at 79 k-points) on 16 vCPUs (Intel Xeon), summing to 14 min.", "BoltzTraP2, band interpolation and Boltzmann transport, 3 runs (56 atoms, 29 bands): from 10 s (150 irreducible k-points) to 24 s (286 irreducible k-points) on 4 vCPUs (Intel Xeon), summing to 50 s.", "Together these used 5.0 vCPU-hours."]}}